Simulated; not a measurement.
{"reaction": "Zr(SMe)4 → Zr(SMe)3 + SMe", "what": "Loss of SMe from tetrakis(methanethiolato)zirconium as a radical, in the gas", "ligands": {"SMe": "methanethiolato"}, "about": "Each species is calculated as one uncharged molecule in vacuum, in its lowest form found, whatever its form in a real solid, liquid or vapour. Molecules are chosen to fill series, and some have never been made.", "series": ["Loss of SMe from M(SMe)4 as a radical, in the gas", "Loss of X from ZrX4 as a radical, in the gas", "Loss of SMe from Zr(SMe)Z3 as a radical, in the gas"], "method": {"program": "The DFT code, in Gaussian basis sets, with all electrons and scalar relativity (X2C).", "structures": "Shapes, conformers and spins were searched with the learned potential OrbMol-v2. The lowest few of each spin were then relaxed in PBE0-D3(BJ), which also gave the harmonic vibrations. That used x2c-TZVPPall on C and H, and the energies' basis on other atoms.", "energies": "Single points on those structures, each with a search for lower electronic states, in x2c-TZVPPall (quadruple zeta from K on) with added diffuse functions, and with no counterpoise correction. Open shells are unrestricted, and so is a singlet where that lowers it. Each species has the spin that is lowest in ωB97M-V, which is the main method. ωB97M(2) is a double hybrid. Its second-order term can fail badly for a partly filled d shell, above all in the first row.", "CCSD(T)": "On restricted Hartree–Fock orbitals, in x2c-TZVPPall, plus MP2's change on going to x2c-QZVPPall with added diffuse functions. Hf to Hg instead have cc-pwCVTZ-PP and cc-pwCVQZ-PP, with core potentials. The valence is correlated, with any shells just under it, and the rest is frozen. It isn't extrapolated to a complete basis.", "thermal_terms": "An ideal gas at 1 bar, of rigid rotors with PBE0-D3(BJ)'s unscaled harmonic vibrations. The entropy of modes under about 100 cm⁻¹ is damped by Grimme's formula. Only one conformer counts, so entropies and free energies of floppy molecules are rough. All the methods share these terms, and the spin–orbit shift.", "charges_and_bond_orders": "Intrinsic charges and spin populations come from the DFT code's own form of intrinsic atomic orbitals, and bond orders are Wiberg–Mayer indices in similar orbitals.", "spin_orbit_coupling": "Its shift is that of self-consistent two-component PBE0, in a triple-zeta basis with spin–orbit core potentials on heavy atoms. A light degenerate radical has its first-order lowering instead, and a free F, Cl or Br atom has its hydride's shift plus that lowering (an atom's from the DFT code's built-in PBE atom)."}, "check_against_measurements": "This reaction counts as unchecked, as the check had too few cases like it. On 30 measured transition metals' bond enthalpies (nearly all to F, Cl or methyl, and none of them to Zr or Hf), ωB97M-V is off by a mean of 18 kJ/mol (4.8%), and passes the marks that were set beforehand.", "check_of_the_search": "Of 139 random reactions that were searched again, with 2.5 times the effort and other random starts, 0 of 263 species and 2 of 32 saddles came out over 4 kJ/mol lower. The largest fall in a barrier was 41 kJ/mol (13%). The reaction enthalpies moved by a mean of 0.1 kJ/mol (0.04%). That leaves out 1 whose repeat hadn't ended.", "products_less_reactants": {"enthalpy_at_298_K_kJ_per_mol": {"ωB97M-V": 352.3, "PBE0-D3(BJ)": 351.6, "r²SCAN-D4": 347.8, "ωB97M(2)": 359.3, "CCSD(T)": 356.2}, "agreement": "The 5 values agree on its sign. They span 11 kJ/mol, or 3% of ωB97M-V's.", "its_parts_kJ_per_mol": {"ωB97M-V electronic energy": 363.5, "spin–orbit shift": -2.2, "PBE0-D3(BJ) zero-point energy": -9.7, "heating to 298 K": 0.8}, "PBE0-D3(BJ)_entropy_at_298_K_J_per_mol_K": 164, "ωB97M-V_Gibbs_energy_at_1_bar_kJ_per_mol": {"298 K": 303, "500 K": 268, "700 K": 232}, "D3(BJ)_dispersion's_part_of_PBE0's_value_kJ_per_mol": 21.9}, "the_broken_bond_in_PBE0-D3(BJ)": {"ligand": "SMe", "distances_Å": {"Zr–S": 2.428}, "bond_order": 1.07, "relaxed_force_constant_N_per_m": 188, "ligand's_intrinsic_charge_e": -0.26, "ligand's_Bader_charge_e": -0.53, "electronic_energy_to_part_the_unrelaxed_fragments_kJ_per_mol": 395, "their_relaxation_afterwards_kJ_per_mol": {"the rest": -31, "the ligand": -2}}, "ceilings_on_the_rate": {"method": "A rough ceiling, as no path was searched: the equilibrium constant, times the rate at which the two products would rejoin if every collision of hard spheres 5 Å across did so, and at most kT/h. A barrier to rejoining, a change of spin or the need to line up makes the real rate lower, perhaps by powers of ten. It's the forward rate alone, in the high-pressure limit, so a small molecule at a reactor's pressure can be far slower, and a surface far faster. The rates aren't checked against measurements, and an error of 10 kJ/mol changes one 8-fold at 300 °C. The methods share their entropies, whose error can be tenfold too, and isn't in the spread.", "200 °C": {"log10_of_the_rate_per_s": {"ωB97M-V": -20.3, "PBE0-D3(BJ)": -20.2, "r²SCAN-D4": -19.8, "ωB97M(2)": -21.1, "CCSD(T)": -20.7}, "spread_across_methods_in_powers_of_ten": 1.3, "in_ωB97M-V": {"set_by": "the products' parting", "ΔH_kJ_per_mol": 351, "log10_of_the_prefactor_of_exp(−ΔH/RT)_per_s": 18.4}}, "300 °C": {"log10_of_the_rate_per_s": {"ωB97M-V": -13.5, "PBE0-D3(BJ)": -13.4, "r²SCAN-D4": -13.1, "ωB97M(2)": -14.1, "CCSD(T)": -13.8}, "spread_across_methods_in_powers_of_ten": 1.0, "in_ωB97M-V": {"set_by": "the products' parting", "ΔH_kJ_per_mol": 350, "log10_of_the_prefactor_of_exp(−ΔH/RT)_per_s": 18.4}}, "400 °C": {"log10_of_the_rate_per_s": {"ωB97M-V": -8.7, "PBE0-D3(BJ)": -8.6, "r²SCAN-D4": -8.3, "ωB97M(2)": -9.2, "CCSD(T)": -9.0}, "spread_across_methods_in_powers_of_ten": 0.9, "in_ωB97M-V": {"set_by": "the products' parting", "ΔH_kJ_per_mol": 349, "log10_of_the_prefactor_of_exp(−ΔH/RT)_per_s": 18.3}}}, "species": [{"species": "Zr(SMe)4", "name": "tetrakis(methanethiolato)zirconium", "formula": "C4H12S4Zr", "spin": "singlet", "starts_relaxed": {"by the learned potential": 32, "by DFT, until clearly higher": 3}, "in_PBE0-D3(BJ)": {"bonds_to_the_centre": [{"ligand": "SMe", "count": 3, "distances_Å": {"Zr–S": 2.416}, "bond_order": 1.02, "relaxed_force_constant_N_per_m": 193, "ligand's_intrinsic_charge_e": -0.25}, {"ligand": "SMe", "count": 1, "distances_Å": {"Zr–S": 2.428}, "bond_order": 1.07, "relaxed_force_constant_N_per_m": 188, "ligand's_intrinsic_charge_e": -0.26}], "angles_degrees": {"S–Zr–S": [107, 109, 112]}, "centre's_charge_e": {"intrinsic": 0.99, "Bader": 2.1}, "dipole_moment_D": 1.06, "highest_filled_level_eV": -6.85, "orbital_gap_eV": 4.92, "zero_point_energy_kJ_per_mol": 407.3, "entropy_at_298_K_J_per_mol_K": 572, "strongest_harmonic_infrared_bands_[cm⁻¹,km/mol]": [[390, 94], [400, 169], [2946, 18], [3064, 18], [3112, 37]], "atoms_Å": "Zr 0.000 0.000 0.000; C -0.538 2.541 1.294; S 1.100 1.741 1.263; H -0.498 3.480 0.747; H -1.340 1.936 0.837; H -0.835 2.711 2.327; C -0.083 -1.644 2.623; S -1.442 -1.259 1.464; H -0.077 -2.719 2.795; H 0.901 -1.361 2.238; H -0.248 -1.115 3.559; C 2.356 -0.189 -1.868; S 1.654 -1.539 -0.855; H 2.313 -0.474 -2.918; H 3.387 -0.019 -1.568; H 1.818 0.762 -1.759; C -1.439 -0.420 -2.990; S -1.405 0.920 -1.753; H -0.845 -1.279 -2.680; H -2.472 -0.732 -3.126; H -1.049 -0.035 -3.931"}}, {"species": "Zr(SMe)3", "name": "tris(methanethiolato)zirconium", "formula": "C3H9S3Zr", "spin": "doublet", "⟨S²⟩_in_ωB97M-V": 0.753, "starts_relaxed": {"by the learned potential": 32, "by DFT, until clearly higher": 1}, "in_PBE0-D3(BJ)": {"bonds_to_the_centre": [{"ligand": "SMe", "count": 3, "distances_Å": {"Zr–S": 2.419}, "bond_order": 1.1, "relaxed_force_constant_N_per_m": 193, "ligand's_intrinsic_charge_e": -0.27}], "angles_degrees": {"S–Zr–S": [120]}, "centre's_charge_e": {"intrinsic": 0.8, "Bader": 1.68}, "centre's_intrinsic_spin_population": 1.09, "dipole_moment_D": 0.01, "highest_filled_level_eV": -5.02, "orbital_gap_eV": 3.5, "zero_point_energy_kJ_per_mol": 304.2, "entropy_at_298_K_J_per_mol_K": 492, "strongest_harmonic_infrared_bands_[cm⁻¹,km/mol]": [[399, 186], [716, 9], [1362, 19], [3014, 35], [3118, 54]], "atoms_Å": "Zr 0.000 0.000 0.000; C -1.711 -0.759 2.439; S 0.019 -1.212 2.093; H -2.161 -0.151 1.644; H -2.304 -1.665 2.536; H -1.754 -0.183 3.361; C -1.166 1.822 -2.192; S -1.976 1.223 -0.674; H -0.132 1.471 -2.292; H -1.722 1.470 -3.058; H -1.144 2.910 -2.178; C 2.887 -1.062 -0.258; S 1.962 -0.002 -1.416; H 2.306 -1.334 0.631; H 3.778 -0.534 0.075; H 3.167 -1.984 -0.765"}}, {"species": "SMe", "name": "methanethiyl radical", "formula": "CH3S", "smiles": "C[S]", "spin": "doublet", "⟨S²⟩_in_ωB97M-V": 0.753}], "run_times": ["search over shapes, conformers and spins, with the learned potential OrbMol-v2, 3 runs (5 to 21 atoms): 11 to 147 s each on 4 vCPUs (AMD EPYC, Intel Xeon).", "PBE0-D3(BJ) relaxations and vibrations, in the DFT code, 2 runs (16 to 21 atoms): 409 to 713 s each on 8 vCPUs (AMD EPYC).", "single points in four functionals, with PBE0's charges and bond orders, in the DFT code, 2 runs (16 to 21 atoms): 237 to 250 s each on 8 vCPUs (AMD EPYC).", "PBE0-D3(BJ) relaxations and vibrations, in the DFT code (5 atoms): 32 s on 4 vCPUs (AMD EPYC).", "single points in four functionals, with PBE0's charges and bond orders, in the DFT code (5 atoms): 24 s on 4 vCPUs (AMD EPYC).", "PBE0 single points without and with spin–orbit coupling, in the DFT code, 2 runs (16 to 21 atoms): 34 to 125 s each on 8 vCPUs (AMD EPYC).", "CCSD(T) in a triple-zeta basis, and MP2 in a quadruple-zeta one, in the DFT code (21 atoms): 29 s on one H200.", "CCSD(T) in a triple-zeta basis, and MP2 in a quadruple-zeta one, in the DFT code, in which at least one calculation stopped for want of memory (16 atoms): 285 s on 16 vCPUs (AMD EPYC).", "CCSD(T) in a triple-zeta basis, and MP2 in a quadruple-zeta one, in the DFT code (16 atoms): 1,375 s on 32 vCPUs (AMD EPYC).", "PBE0 single points without and with spin–orbit coupling, in the DFT code (5 atoms): 11 s on 4 vCPUs (AMD EPYC).", "CCSD(T) in a triple-zeta basis, and MP2 in a quadruple-zeta one, in the DFT code (5 atoms): 15 s on 4 vCPUs (AMD EPYC).", "PBE0-D3(BJ) single points of the two unrelaxed fragments, in the DFT code (16 atoms): 33 s on 8 vCPUs (AMD EPYC)."]}